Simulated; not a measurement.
{"material": "amorphous Al₂Ca₂O₅ on GaN", "family": "amorphous insulators on GaN and silicon carbide", "design": {"channel": "GaN", "host": "Al", "guest": "Ca", "share": 0.5, "nitrogen": 0}, "what": "one cell of amorphous Al₂Ca₂O₅", "formula": "Al26Ca26O65", "method": "Quenched from the melt with the learned potential PET-MAD, which also gave the vibrations, and relaxed with its cell in r²SCAN (our DFT code). The gap with vibrations is from one snapshot, so its difference from the gap at rest is noisy. A gap is at Γ. It passes over one filled level for every 20 anions, and up to as many empty ones that are spread over fewer than ten atoms. Our DFT code is version 0.2.0, and VASP is version 6.6.1, in our patched build r10. PET-MAD gives forces in two ways, as the gradient of its energy and by a quicker direct prediction, which needn't agree with it. This cell was quenched with the gradient, and the glasses in the method's own check against measurements with the direct forces. The optical permittivity is from r²SCAN in VASP.", "check_against_measurements": {"summary": "Barriers for holes were compared with 18 photoemission values from three groups, mostly of simple oxides on GaN. A change of insulator within one group's values was 0.63 eV off, against 1.03 eV for predicting no change, but among the metal oxides alone it was hardly better than predicting no change. Barriers for electrons failed the same check (1.6 eV off, no better than no change), and oxynitrides, the interface's own dipole and the other properties are unchecked.", "properties": {"barrier for holes": {"bar": "missed, with an error in a change of 0.63 eV, where 0.5 was allowed and predicting no change gives 1.03", "least_change_taken_as_resolved": "0.65 eV"}}, "failed": {"barrier for electrons": "an error in a change of 1.63 eV, against a bar of 0.50 and 1.60 for predicting no change"}}, "known_limit": "Against 12 measured cases on GaN and SiC, ten of this method's conduction edges were within about 0.8 eV, as often high as low. MgO's was about 3 eV too low, and that of an oxide of Al and Ti 1.5 eV too high. So a change in the barrier for electrons between insulators was no better than predicting none.", "caveats": ["By our own rule, a cell is partly crystallised if its cations' strongest Bragg peak is over half a perfect crystal's. Glassy ones have 0.15 to 0.4 of it, and some lie between.", "The hybrid's gaps of these glasses can miss those of real films by about 2 eV either way. Silica's is 9.9 eV against a measured 8.9 (Afanas'ev and Stesmans, 2000), and MgO's barriers on GaN are 2.3 eV for holes and 0.1 for electrons, against a measured 1.2 and 2.8 (Supardan and colleagues, 2019)."], "quench_ps": 13.8, "partly_crystallised": false, "density_g_cm3": 2.831, "optical_permittivity_zz": 2.819, "gap_ev": {"r2scan": 3.876, "hse06": 4.873, "dielectric_dependent_pbe0": 6.57, "dielectric_dependent_pbe0_with_vibrations": 6.284}, "cations": {"Al": {"anions_around": 4.0, "median_bond_angstrom": 1.77}, "Ca": {"anions_around": 5.423, "median_bond_angstrom": 2.36}}, "largest_force_left_ev_angstrom": 0.033, "structure_from_learned_potential": {"lattice_angstrom": [[11.783, 0.0, 0.0], [0.0, 11.783, 0.0], [0.0, 0.0, 11.783]], "sites_fractional": [["Al", 0.3363, 0.3171, 0.2492], ["O", 0.3714, 0.9552, 0.6135], ["Al", 0.9025, 0.4943, 0.9725], ["O", 0.1532, 0.1969, 0.003], ["O", 0.8609, 0.5675, 0.3062], ["O", 0.1899, 0.79, 0.6294], ["O", 0.7219, 0.3695, 0.1471], ["Al", 0.1776, 0.115, 0.1231], ["O", 0.9136, 0.1963, 0.8117], ["Al", 0.4631, 0.8779, 0.5201], ["O", 0.4004, 0.275, 0.3779], ["Ca", 0.1301, 0.38, 0.0035], ["O", 0.0422, 0.0807, 0.1743], ["O", 0.963, 0.3472, 0.6388], ["Ca", 0.5541, 0.9759, 0.0344], ["O", 0.8812, 0.5683, 0.5805], ["O", 0.4735, 0.9787, 0.2073], ["O", 0.783, 0.3642, 0.4427], ["O", 0.3702, 0.7022, 0.1797], ["O", 0.404, 0.8058, 0.4046], ["O", 0.2305, 0.6169, 0.4699], ["O", 0.0307, 0.5663, 0.0037], ["O", 0.6446, 0.9744, 0.6765], ["O", 0.1566, 0.7708, 0.01], ["O", 0.8049, 0.861, 0.5367], ["Al", 0.675, 0.2195, 0.152], ["Ca", 0.2892, 0.125, 0.8897], ["O", 0.6568, 0.4813, 0.6725], ["Al", 0.1847, 0.9071, 0.9557], ["Al", 0.7402, 0.5869, 0.6078], ["Ca", 0.4695, 0.893, 0.7798], ["Ca", 0.2264, 0.6162, 0.0986], ["Ca", 0.7598, 0.2999, 0.626], ["O", 0.9339, 0.7584, 0.8957], ["Ca", 0.5913, 0.3491, 0.4108], ["O", 0.576, 0.19, 0.5381], ["Al", 0.7253, 0.6314, 0.3396], ["Ca", 0.5821, 0.8521, 0.2898], ["O", 0.6269, 0.5868, 0.2346], ["O", 0.4686, 0.3274, 0.9094], ["Ca", 0.964, 0.1367, 0.9931], ["Al", 0.8594, 0.8405, 0.4031], ["Al", 0.1528, 0.5309, 0.3775], ["O", 0.2529, 0.9965, 0.0596], ["Ca", 0.1105, 0.2735, 0.3689], ["O", 0.2577, 0.4338, 0.3218], ["O", 0.1625, 0.9414, 0.3191], ["O", 0.3079, 0.2343, 0.7399], ["Ca", 0.8319, 0.9046, 0.1471], ["O", 0.1366, 0.0327, 0.644], ["Al", 0.2184, 0.6397, 0.6247], ["O", 0.5564, 0.5123, 0.0181], ["O", 0.238, 0.2118, 0.2216], ["Al", 0.9613, 0.3356, 0.7905], ["Al", 0.8677, 0.3171, 0.1538], ["Al", 0.3342, 0.3836, 0.4593], ["Ca", 0.1729, 0.8018, 0.4358], ["Al", 0.9342, 0.9082, 0.8752], ["Al", 0.2311, 0.9275, 0.6793], ["O", 0.6384, 0.1963, 0.2918], ["O", 0.6555, 0.2391, 0.7983], ["Ca", 0.8312, 0.1706, 0.3656], ["Al", 0.6901, 0.8332, 0.6299], ["Al", 0.654, 0.0614, 0.5493], ["O", 0.3006, 0.4753, 0.9892], ["O", 0.0321, 0.4639, 0.4411], ["Ca", 0.1406, 0.2247, 0.6594], ["O", 0.9392, 0.3604, 0.0359], ["O", 0.8208, 0.1757, 0.1465], ["O", 0.7759, 0.5624, 0.018], ["O", 0.8953, 0.9648, 0.327], ["O", 0.5432, 0.7876, 0.6093], ["O", 0.9834, 0.757, 0.3958], ["O", 0.2154, 0.3395, 0.5281], ["O", 0.0897, 0.5781, 0.6625], ["O", 0.6593, 0.8337, 0.1126], ["Ca", 0.7675, 0.0745, 0.7958], ["Ca", 0.4108, 0.6202, 0.3457], ["O", 0.8668, 0.4444, 0.8366], ["Ca", 0.4488, 0.1471, 0.6701], ["Ca", 0.6678, 0.4303, 0.8536], ["Ca", 0.3114, 0.8866, 0.2125], ["O", 0.9413, 0.3363, 0.2793], ["O", 0.8176, 0.9612, 0.9539], ["Ca", 0.9548, 0.023, 0.5847], ["Ca", 0.484, 0.1062, 0.3443], ["O", 0.02, 0.1239, 0.4196], ["O", 0.6692, 0.6125, 0.4757], ["O", 0.4362, 0.3648, 0.158], ["O", 0.7912, 0.1176, 0.5511], ["O", 0.7402, 0.7101, 0.7033], ["O", 0.1053, 0.3576, 0.8203], ["O", 0.5477, 0.8065, 0.9155], ["O", 0.4802, 0.0785, 0.8607], ["O", 0.0536, 0.971, 0.9311], ["Al", 0.4355, 0.4192, 0.0214], ["Al", 0.0013, 0.4835, 0.5929], ["O", 0.3338, 0.5822, 0.694], ["O", 0.6068, 0.1671, 0.0346], ["Ca", 0.7315, 0.7622, 0.9298], ["O", 0.1064, 0.6078, 0.2603], ["Al", 0.6729, 0.5079, 0.1144], ["O", 0.4468, 0.4765, 0.4739], ["Al", 0.9715, 0.6735, 0.2701], ["Al", 0.0383, 0.0208, 0.3109], ["Ca", 0.502, 0.5915, 0.615], ["Al", 0.8928, 0.4385, 0.3786], ["O", 0.7583, 0.7747, 0.3186], ["O", 0.5705, 0.9697, 0.457], ["O", 0.2678, 0.9248, 0.8285], ["O", 0.9485, 0.748, 0.1424], ["Al", 0.0161, 0.7147, 0.0122], ["Ca", 0.5181, 0.7003, 0.0658], ["O", 0.9017, 0.9219, 0.7343], ["Ca", 0.9439, 0.7269, 0.6885], ["Al", 0.5525, 0.2045, 0.9009], ["Ca", 0.288, 0.4197, 0.7887]]}, "structure_after_r2scan": {"lattice_angstrom": [[11.747, -0.034, 0.28], [-0.034, 11.684, -0.24], [0.28, -0.24, 11.906]], "sites_fractional": [["Al", 0.3356, 0.3086, 0.2487], ["O", 0.3751, 0.9546, 0.6145], ["Al", 0.8984, 0.492, 0.9719], ["O", 0.15, 0.2011, 0.0087], ["O", 0.8614, 0.5652, 0.3083], ["O", 0.1831, 0.7921, 0.6272], ["O", 0.7189, 0.3753, 0.1571], ["Al", 0.1717, 0.116, 0.1217], ["O", 0.9185, 0.1877, 0.8124], ["Al", 0.4699, 0.8737, 0.5221], ["O", 0.4003, 0.2725, 0.3735], ["Ca", 0.1269, 0.3846, 0.0027], ["O", 0.0376, 0.0737, 0.1735], ["O", 0.9664, 0.3393, 0.6399], ["Ca", 0.567, 0.9763, 0.0357], ["O", 0.883, 0.5601, 0.5906], ["O", 0.4778, 0.977, 0.2085], ["O", 0.7842, 0.3624, 0.4454], ["O", 0.3653, 0.7073, 0.1776], ["O", 0.4136, 0.7959, 0.4094], ["O", 0.2264, 0.6193, 0.4646], ["O", 0.0287, 0.5652, 0.9941], ["O", 0.6441, 0.9789, 0.6762], ["O", 0.1574, 0.7714, 0.9994], ["O", 0.808, 0.864, 0.5377], ["Al", 0.6759, 0.2225, 0.1546], ["Ca", 0.2899, 0.1314, 0.8911], ["O", 0.6521, 0.4827, 0.6781], ["Al", 0.182, 0.9095, 0.9505], ["Al", 0.741, 0.5855, 0.6143], ["Ca", 0.4664, 0.8978, 0.7802], ["Ca", 0.2223, 0.6241, 0.0949], ["Ca", 0.7619, 0.3014, 0.6248], ["O", 0.9329, 0.7592, 0.8968], ["Ca", 0.5935, 0.3478, 0.414], ["O", 0.5781, 0.1881, 0.5357], ["Al", 0.7241, 0.6297, 0.3464], ["Ca", 0.5782, 0.843, 0.2851], ["O", 0.6205, 0.5876, 0.2481], ["O", 0.4803, 0.3308, 0.9121], ["Ca", 0.9603, 0.1394, 0.9954], ["Al", 0.8572, 0.842, 0.4011], ["Al", 0.1508, 0.5298, 0.3744], ["O", 0.2512, 0.9991, 0.0529], ["Ca", 0.1086, 0.2711, 0.3761], ["O", 0.2571, 0.428, 0.3253], ["O", 0.1599, 0.9355, 0.3136], ["O", 0.3132, 0.2428, 0.7454], ["Ca", 0.8334, 0.8964, 0.1455], ["O", 0.1396, 0.033, 0.6379], ["Al", 0.2168, 0.6423, 0.6186], ["O", 0.5536, 0.5174, 0.0271], ["O", 0.2348, 0.2033, 0.2255], ["Al", 0.9599, 0.329, 0.7903], ["Al", 0.8665, 0.3243, 0.1588], ["Al", 0.3327, 0.3851, 0.4568], ["Ca", 0.1763, 0.8062, 0.4348], ["Al", 0.9321, 0.9094, 0.8753], ["Al", 0.2322, 0.9301, 0.6762], ["O", 0.6375, 0.1945, 0.292], ["O", 0.6546, 0.2342, 0.7937], ["Ca", 0.8326, 0.167, 0.3618], ["Al", 0.6916, 0.8344, 0.6308], ["Al", 0.6574, 0.0592, 0.5483], ["O", 0.3014, 0.4803, 0.9851], ["O", 0.0316, 0.4614, 0.4425], ["Ca", 0.1513, 0.2236, 0.6621], ["O", 0.9357, 0.363, 0.0371], ["O", 0.8218, 0.1807, 0.1465], ["O", 0.7731, 0.5632, 0.0232], ["O", 0.8907, 0.9623, 0.3211], ["O", 0.5462, 0.788, 0.6116], ["O", 0.9832, 0.7589, 0.3914], ["O", 0.2148, 0.3436, 0.5335], ["O", 0.0912, 0.5747, 0.663], ["O", 0.6609, 0.8237, 0.1071], ["Ca", 0.7681, 0.0723, 0.7972], ["Ca", 0.4113, 0.6139, 0.3352], ["O", 0.8605, 0.4356, 0.8397], ["Ca", 0.4689, 0.163, 0.6875], ["Ca", 0.661, 0.4309, 0.8555], ["Ca", 0.3096, 0.8956, 0.2002], ["O", 0.9446, 0.3361, 0.2784], ["O", 0.811, 0.9623, 0.9548], ["Ca", 0.9566, 0.0279, 0.5882], ["Ca", 0.4871, 0.1013, 0.3564], ["O", 0.0178, 0.1191, 0.4188], ["O", 0.6772, 0.6077, 0.4843], ["O", 0.4267, 0.3643, 0.1522], ["O", 0.7936, 0.1186, 0.5488], ["O", 0.7407, 0.7155, 0.7053], ["O", 0.1016, 0.3569, 0.8215], ["O", 0.5465, 0.8141, 0.9118], ["O", 0.4804, 0.0805, 0.869], ["O", 0.0501, 0.9711, 0.933], ["Al", 0.4322, 0.4229, 0.0219], ["Al", 0.0043, 0.4763, 0.5954], ["O", 0.3307, 0.5913, 0.6873], ["O", 0.6148, 0.1705, 0.0344], ["Ca", 0.73, 0.7614, 0.9212], ["O", 0.1055, 0.5968, 0.2566], ["Al", 0.6677, 0.5123, 0.1211], ["O", 0.4467, 0.4784, 0.4681], ["Al", 0.9736, 0.6702, 0.2675], ["Al", 0.0362, 0.0153, 0.3071], ["Ca", 0.5027, 0.5932, 0.6092], ["Al", 0.8938, 0.4394, 0.3813], ["O", 0.7547, 0.773, 0.3215], ["O", 0.5787, 0.9637, 0.4563], ["O", 0.2647, 0.9305, 0.823], ["O", 0.9559, 0.7439, 0.1432], ["Al", 0.0164, 0.714, 0.0056], ["Ca", 0.5105, 0.7059, 0.0545], ["O", 0.9039, 0.9204, 0.7362], ["Ca", 0.9489, 0.7285, 0.6845], ["Al", 0.5577, 0.2044, 0.9076], ["Ca", 0.277, 0.4342, 0.7827]]}, "run_times": ["r²SCAN and HSE06 on the channel's crystal in our DFT code (4 atoms): 11 s on 16 vCPUs (Intel Xeon).", "melt and quench of the insulator on the channel with PET-MAD, 10 runs (303 atoms): 1,383 to 2,163 s each on 16 vCPUs (AMD EPYC, Intel Xeon).", "r²SCAN relaxation of the stack in our DFT code, 10 runs (393 atoms): 383 to 1,047 s each on 16 vCPUs (AMD EPYC, Intel Xeon).", "melt, quench and vibrations of the glass with PET-MAD, on its energy's gradient, 6 runs (117 atoms): 3,481 to 6,362 s each on 4 vCPUs (AMD EPYC).", "r²SCAN relaxation of the glass in our DFT code, 6 runs (117 atoms): 161 to 256 s each on 16 vCPUs (AMD EPYC, Intel Xeon).", "levels of the glass in our DFT code, once with HSE06 and twice with dielectric-dependent PBE0, 6 runs (117 atoms): 196 to 390 s each on 16 vCPUs (AMD EPYC, Intel Xeon)."]}